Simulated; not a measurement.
{"formula": "La2CuScTe5", "space_group": "Cmc2_1", "property": "surface energy and band edges", "of": {"face": "(0 2 1)", "terminations": ["La, with Te at 0.83 Å beneath it as cut", "LaTe, with Cu at 1.02 Å beneath it as cut"]}, "method": {"name": "r²SCAN+rVV10 on a slab", "program": "dft"}, "notes": ["The cut breaks 10.2 La–Te (3.31 to 3.46 Å), 1.5 Cu–Te (2.59 Å) and 1.5 Sc–Te (3.02 Å) bonds per nm², for the two new faces together.", "The slab's two sides differ, so its energy and stress are their means, and any pair of numbers is in the order of the terminations.", "The slab is bare and stoichiometric. A learned potential (PET-OMat) chose its cut.", "The values leave out spin–orbit coupling.", "The remaining notes are on the crystal's structure and ground state.", "r²SCAN+rVV10 puts Cu's and Ag's filled d levels too high, so such a compound's gap is typically 0.6 to 1.1 eV too narrow, and can close."], "caution": "Some of these results are doubtful; see the notes after them.", "values": {"mean_surface_energy_J_per_m2": null, "ionisation_energy_eV": null, "electron_affinity_eV": null}, "structure": {"cell": {"a": 4.311, "b": 18.846, "c": 12.849}, "sites": [["La", "4a", 0, 0.1113, 0], ["La", "4a", 0, 0.1251, 0.3807], ["Cu", "4a", 0, 0.4266, 0.2355], ["Sc", "4a", 0, 0.1895, 0.678], ["Te", "4a", 0, 0.0445, 0.6333], ["Te", "4a", 0, 0.288, 0.0255], ["Te", "4a", 0, 0.3064, 0.3366], ["Te", "4a", 0, 0.3497, 0.6874], ["Te", "4a", 0, 0.5, 0.4057]], "relaxed_in": "r²SCAN+rVV10", "starting_structure": "a calculated one from the Alexandria database", "slab": {"atoms": 54, "thickness_A": 22.8, "surface_cell": {"a": 4.31, "b": 16.08, "gamma": 82.3}}}, "ground_state": {"method": "r²SCAN+rVV10", "program": "dft", "energy_above_hull_meV_per_atom": 2, "magnetic_order": "none"}, "notes_on_the_results": {"notes": ["As cut, the slab seems to have an electric field inside, from a polar cut or from charge that passes between its sides, and it wasn't relaxed. Another termination of this face needn't have one. Such a field tilts a slab's levels, and makes its energy depend on its thickness. So its figures are unreliable, and none is given as a value.", "The remaining notes are on the crystal's structure and ground state.", "The ground state's band edges weren't searched for again with spin–orbit coupling, so its gap with that may be too wide."], "on_the_method": {"known_error": "None applies, since it gives no value."}}, "run_times": {"this_property": ["The learned potential PET-OMat, first guess at the structure, which DFT may not use (18 atoms): 10 s on 4 vCPUs (AMD EPYC).", "The learned potential PET-OMat, screening and relaxations of candidate slabs, 4 runs (at most 128 atoms): from 49 s (1 face) to 4.3 min (14 faces) on 16 vCPUs, summing to 10 min.", "r²SCAN+rVV10 relaxation in a fixed cell, 6 runs (cell with vacuum): from 59 s (54 atoms, 12 k-points, 4 steps) to 3.6 min (54 atoms, 6 k-points, 9 steps) on 16 vCPUs, summing to 12 min.", "r²SCAN+rVV10 relaxation in a fixed cell (90 atoms, 18 k-points, cell with vacuum, 8 steps): 9.3 min on 32 vCPUs (Intel Xeon).", "r²SCAN+rVV10 single point, 25 runs: from 20 s (18 atoms, 70 k-points) to 13 min (72 atoms, 42 k-points, cell with vacuum) on 16 vCPUs, summing to 98 min.", "r²SCAN+rVV10 single point with band energies, 4 runs: from 9 s (18 atoms, 60 k-points, bands at 1 k-point) to 16 min (90 atoms, 26 k-points, bands at 14 k-points, cell with vacuum) on 16 vCPUs, summing to 25 min.", "HSE06 single point, 2 runs (18 atoms, 60 k-points): 33 to 48 s each on 32 vCPUs (AMD EPYC).", "HSE06 single point, 2 runs (36 atoms, cell with vacuum): 69 s (4 k-points) and 10 min (8 k-points) on 16 vCPUs.", "Together these used 48 vCPU-hours.", "These runs were for 6 cuts of its faces together."]}}